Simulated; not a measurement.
{"formula": "MnH2CPO6", "space_group": "C2/m", "property": "altermagnetism and spin splitting", "method": {"name": "r²SCAN+U (U = 1.7 eV on Mn)", "program": "dft", "known_error": "Its classing of a given order agreed with a second analysis for all 137 antiferromagnets in our tests, so it is as sure as the calculated order and structure."}, "notes": ["The remaining notes are on the crystal's structure and ground state.", "In our tests on oxides of divalent Mn or Ni, the gap in r²SCAN with a U was mostly too narrow, by up to 1.8 eV.", "r²SCAN+U can choose the wrong magnetic order, or give one to a crystal that really has none."], "structure": {"cell": {"a": 5.999, "b": 15.053, "c": 5.517, "beta": 111.87}, "sites": [["Mn", "4g", 0, 0.1922, 0], ["H", "8j", 0.2213, 0.4049, 0.3228], ["C", "4i", 0.103, 0, 0.9478], ["P", "4h", 0, 0.329, 0.5], ["O", "8j", 0.1114, 0.2758, 0.7503], ["O", "8j", 0.1787, 0.0744, 0.9106], ["O", "8j", 0.2084, 0.39, 0.4926]], "relaxed_in": "r²SCAN+U (U = 1.7 eV on Mn)", "starting_structure": "a measured one from the Crystallography Open Database"}, "values": {"is_altermagnet": false, "largest_spin_moment_within_a_sphere_μB": 4.28}, "ground_state": {"method": "r²SCAN+U", "program": "dft", "energy_above_hull_meV_per_atom": 25, "magnetic_order": "antiferromagnetic"}, "notes_on_the_results": {"notes": ["In the calculated order, spins are parallel out to 3.47 Å, and opposed in all of the Mn–Mn pairs at 5.49 Å and in all at 5.52 Å. The real crystal's pattern can be another.", "It isn't an altermagnet, since a translation takes one spin's atoms to the other's, which makes the two spins' bands the same at every k-point. None of the orders that were searched is one."]}}